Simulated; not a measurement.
{"formula": "InGaO3", "space_group": "R-3", "property": "point defect", "of": {"defect": "Cl on O's site"}, "method": {"name": "HSE06 supercell at one k-point, with the atoms held where r²SCAN left them after a search in PBEsol, and corrected for its size", "program": "VASP 6.6.1, with our DFT code for the band gap and the permittivities, and pydefect 0.10.1 for the correction", "known_error": "Twenty donors' levels were 0.13 eV from measured ones on average, but the eight deeper than 0.1 eV were 0.3 off and the worst 1.2."}, "notes": ["Charges from +1 to −1 were calculated, in a supercell of 80 atoms whose images lie 10.5 Å apart. There, at one mean-value k-point, away from Γ, VASP relaxed eight defect structures with PBEsol, and then, with r²SCAN, the best at each charge that the defect held. A relaxation stops, often at its first step in the second functional, once it is predicted to gain under 4 meV more in the first or 8 meV in the second, and that gain is counted. One that runs out of steps may have up to 50 meV left. The size correction (after Kumagai and Oba) uses a static permittivity of 12.1 to 16.2 by axis.", "Only the nearest neighbours are listed, so longer bonds may be left out.", "The remaining notes are on the crystal's structure and ground state.", "The gap of an oxide of Zn, Cd, In or tetravalent Sn in r²SCAN is often half the real one."], "caution": "Some of these results are doubtful; see the notes after them.", "structure": {"cell": {"a": 5.226, "c": 14.113}, "sites": [["In", "6c", 0, 0, 0.1382], ["Ga", "6c", 0, 0, 0.3504], ["O", "18f", 0.0223, 0.3797, 0.9216]], "relaxed_in": "r²SCAN", "starting_structure": "a calculated one from the Alexandria database"}, "values": {"host_band_gap_eV": 3.42, "stable_charges": [1, 0], "transition_levels": [{"charges": "+1/0", "above_valence_band_eV": 3.4, "below_conduction_band_eV": 0.02, "kind": "shallow donor"}]}, "ground_state": {"method": "r²SCAN", "program": "our DFT code", "energy_above_hull_meV_per_atom": 44, "magnetic_order": "none"}, "notes_on_the_results": {"notes": ["VASP then ran HSE06 on two of the defect's structures and on the perfect cell, with the atoms held. Those are the states that were stable in r²SCAN or might become so, and the hybrid hasn't tested any other charge. The valence-band top is the perfect cell's highest level, moved by r²SCAN's step from its k-point to the true top, and the gap of 3.4 eV is HSE06's by our DFT code.", "As the Fermi level rises through the gap, the defect's charge goes from +1 to 0. (+1/0) is shallow: no deeper state of its electron was found, and a hydrogen-like model with a calculated band mass of 0.22 free-electron masses binds it by roughly 0.017 eV. No negative state was found to be stable in the gap.", "Counting from the valence-band top, the study from r²SCAN's energies, in the same gap, has (+1/0) shallow, about 0.017 eV from the conduction-band bottom by a hydrogen-like model.", "At a charge of +1, it has 2 Ga at 2.26 to 2.44 Å, 2 In at 2.38 to 2.53 Å and 1 O at 2.74 Å, where O had 2 Ga at 1.95 to 2.07 Å, 2 In at 2.11 to 2.27 Å and 1 O at 2.61 Å.", "In HSE06 some of the charge is in a band at a charge of 0, so that state is left out.", "At a charge of −1 the extra electrons spread widely from each of the search's usual starting structures that settled in PBEsol, whose conduction band lies too low. So four distorted starting structures were relaxed again at a k-point where that band lies 1.01 eV higher. None gave a settled structure with those electrons localised in the gap. A DX centre isn't ruled out.", "These further numbers aren't settled. A state at a charge of 0 isn't counted, since some of the charge is in a band. If it is counted, then by HSE06's own states, at +1 and 0, (+1/0) lies 0.84 eV inside the conduction band. The energy of so spread an electron depends on the cell. At its one k-point, the perfect crystal's lowest empty level lies 1.06 eV above the conduction-band bottom, and the electron gains up to 0.15 eV by exchange with itself.", "A shallow level's depth isn't the hybrid's own, since the model takes its mass and permittivity from the study in r²SCAN. HSE06 often makes so wide a gap too narrow, by a few tenths of an eV or, in the widest, by over 2 eV, so levels may lie further from one edge or both than is given, and one just inside the true gap may be missed.", "The remaining notes are on the crystal's structure and ground state.", "The crystal lies 44 meV per atom above another structure of this formula, a measured one (COD 4031807) in space group P6_3/mmc."]}, "run_times": {"this_property": ["Our DFT code, r²SCAN single point (10 atoms, 98 k-points): 7 s on 4 vCPUs (AMD EPYC).", "Our DFT code, HSE06 single point with band energies (10 atoms, 98 k-points, bands at 3 k-points): 50 s on 16 vCPUs (AMD EPYC).", "Our DFT code, r²SCAN single point with band energies (10 atoms, 196 k-points, bands at 4 k-points): 9 s on 4 vCPUs (AMD EPYC).", "Our DFT code, r²SCAN DFPT Γ-point phonons, permittivity and Born charges with their ground state (10 atoms, 5×5×5 k-mesh, further k-points of its own for the field's response): 31 s on 16 vCPUs (AMD EPYC).", "pydefect, finite-size charge corrections, 8 runs: 2 to 3 s each on 4 vCPUs, summing to 17 s.", "Its runs, timed or not, include those on the perfect crystal, and the semilocal search for the defect's structures."]}}